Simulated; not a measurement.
{"formula": "Mg4Te3S", "space_group": "Pmn2_1", "property": "point defect", "of": {"defect": "V on Mg's site", "site": ["Mg", "2a", 0, 0.8259, 0.4546]}, "method": {"name": "HSE06 supercell at one k-point, with the atoms held where r²SCAN+rVV10 left them after a search in PBEsol, and corrected for its size", "program": "VASP 6.6.1, with our DFT code for the band gap and the permittivities, and pydefect 0.10.1 for the correction", "known_error": "Twelve levels of V to Ni in five semiconductors, none an oxide or halide, lay 0.2 eV too near the valence band on average and up to 0.75."}, "notes": ["Charges from +3 to −3 were calculated, in a supercell of 48 atoms whose images lie 10.5 Å apart. There, at one mean-value k-point, away from Γ, VASP relaxed 44 defect structures with PBEsol, and then, with r²SCAN+rVV10, the best at each charge that the defect held. A relaxation stops, often at its first step in the second functional, once it is predicted to gain under 4 meV more in the first or 8 meV in the second, and that gain is counted. One that runs out of steps may have up to 50 meV left. The size correction (after Kumagai and Oba) uses a static permittivity of 7.1 to 7.6 by axis. Of three sites it is on the one that is lowest at a charge of +3, by 0.03 and 0.09 eV in PBEsol. Its other charges were started only there, and on another site its levels may differ.", "Where V has a partly filled d or f shell, its levels are less sure, since its structures and spins come from semilocal functionals, and a hybrid too can misplace such a shell.", "Only the nearest neighbours are listed, so longer bonds may be left out.", "The remaining notes are on the crystal's structure and ground state.", "The gap in r²SCAN+rVV10 is typically 20 to 30% too narrow, by our tests.", "With spin–orbit coupling a gap in r²SCAN+rVV10 is usually too narrow, so it needn't be nearer the real one than the gap without."], "caution": "Some of these results are doubtful; see the notes after them.", "structure": {"cell": {"a": 8.837, "b": 7.648, "c": 7.172}, "sites": [["Mg", "2a", 0, 0.1335, 0], ["Mg", "2a", 0, 0.8259, 0.4546], ["Mg", "4b", 0.2308, 0.6783, 0.0009], ["Te", "2a", 0, 0.1581, 0.6114], ["Te", "4b", 0.2481, 0.3301, 0.1127], ["S", "2a", 0, 0.8285, 0.1112]], "relaxed_in": "r²SCAN+rVV10", "starting_structure": "a calculated one from the Alexandria database"}, "values": {"host_band_gap_eV": 3.34, "stable_charges": [1, 0, -1], "transition_levels": [{"charges": "+1/0", "above_valence_band_eV": 1.17, "below_conduction_band_eV": 2.17}, {"charges": "0/-1", "above_valence_band_eV": 3.2, "below_conduction_band_eV": 0.14}]}, "ground_state": {"method": "r²SCAN+rVV10", "program": "our DFT code", "energy_above_hull_meV_per_atom": 28, "magnetic_order": "none"}, "notes_on_the_results": {"notes": ["VASP then ran HSE06 on four of the defect's structures and on the perfect cell, with the atoms held. Those are the states that were stable in r²SCAN or might become so, with any other spin that lay lowest in PBEsol but that neither of the two could hold, and the hybrid hasn't tested any other charge. The valence-band top is the perfect cell's highest level, moved by r²SCAN's step from its k-point to the true top, and the gap of 3.3 eV is HSE06's by our DFT code. These values leave out spin–orbit coupling, which narrows the ground state's gap by 0.18 eV.", "As the Fermi level rises through the gap, the defect's charge goes from +1 to 0, then −1. (+1/0) lies 1.17 eV above the valence-band top and 2.17 eV below the conduction-band bottom. (0/−1) lies 3.20 eV above the valence-band top and 0.14 eV below the conduction-band bottom.", "Counting from the valence-band top, the study from r²SCAN+rVV10's energies, in the same gap, has (+1/0) at 1.40 eV; (0/−1) at 3.20 eV.", "At a charge of +1, with two unpaired electrons and 91% of the atoms' spin on one V, it has 1 S at 2.37 Å and 3 Te at 2.68 Å, where Mg had 1 S at 2.46 Å and 3 Te at 2.77 Å. At a charge of 0, with three unpaired electrons and 96% of the atoms' spin on one V, it has 1 S at 2.43 Å and 3 Te at 2.78 Å, where Mg had 1 S at 2.46 Å and 3 Te at 2.77 Å. At a charge of −1, with four unpaired electrons and 96% of the atoms' spin on one V, it has 1 S at 2.43 Å and 3 Te at 2.82 to 2.86 Å, where Mg had 1 S at 2.46 Å and 3 Te at 2.77 Å, and lies 0.3 Å off the site.", "HSE06 often makes so wide a gap too narrow, by a few tenths of an eV or, in the widest, by over 2 eV, so levels may lie further from one edge or both than is given, and one just inside the true gap may be missed.", "The remaining notes are on the crystal's structure and ground state.", "Learned potentials relaxed some other structures of this formula and put them higher, and DFT didn't calculate them, so one may still be lower."]}, "run_times": {"this_property": ["Our DFT code, r²SCAN single point, 2 runs (16 atoms): 15 s (24 k-points) and 38 s (96 k-points) on 4 vCPUs (AMD EPYC).", "Our DFT code, r²SCAN single point with band energies (16 atoms, 24 k-points, bands at 57 k-points): 16 s on 16 vCPUs (AMD EPYC).", "Our DFT code, r²SCAN single point with band energies, 2 runs (16 atoms): 25 s (24 k-points, bands at 11 k-points) and 28 s (54 k-points, bands at 4 k-points) on 4 vCPUs (AMD EPYC).", "Our DFT code, HSE06 single point with band energies (16 atoms, 3×3×3 k-mesh, bands at 3 k-points): 2.4 min on 16 vCPUs (AMD EPYC).", "Our DFT code, r²SCAN DFPT Γ-point phonons, permittivity and Born charges with their ground state (16 atoms, 24 k-points, further k-points of its own for the field's response): 1.7 min on 16 vCPUs (AMD EPYC).", "pydefect, finite-size charge corrections, 48 runs: 2 to 3 s each on 4 vCPUs (AMD EPYC), summing to 2.0 min.", "Its runs, timed or not, include those on the perfect crystal, and the semilocal search for the defect's structures."]}}